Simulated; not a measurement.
{"formula": "Ga3AlAs4", "space_group": "P-43m", "property": "a dopant's or impurity's charge states, levels and formation energy", "of": {"defect": "Be on Al's site"}, "series": ["Guests on Al's site in Ga3AlAs4 (P-43m)", "Be on Al's site in different crystals"], "results": {"r²SCAN": {"method": {"name": "r²SCAN supercell at one k-point, searched from several starting structures in PBEsol, corrected for its size, and set against HSE06's band edges, with the energies of the states that are stable or nearly so from a larger supercell of 96 atoms at four k-points", "program": "VASP 6.6.1 for the supercells and the alignment of the band edges, and our DFT code for the host's permittivities, gap in HSE06 and competing phases, with our own scripts for the search, the relaxations and the size correction", "known_error": "As it's run here, 23 levels of single acceptors were 0.20 eV from measured ones on average, or 48% of their mean depth, and mostly too deep. It gave no value for 1 more, which may be the harder ones. The tests of the method as it's run here weren't blind: the calculation, and our rules for which values count, were refined after results on those cases had been seen, though nothing was fitted to them. With earlier builds and no larger supercell, a blind test missed our pass mark on 15 acceptors, whose depths were 0.20 eV from measured ones on average (75% of the mean depth), and mostly too large. Formation energies were checked only for 8 interstitial 3d metals in Si, and were 0.43 eV (16%) from measured ones on average, and mostly too low.", "formation_energies": "They are VASP's, all raised by 0.01 eV, which is our DFT code's difference from it on single points at a charge of −1, each with its own elements. That is because VASP's PAW files here are lighter."}, "values": {"host_band_gap_in_HSE06_eV": 1.67, "stable_charges": [0, -1], "transition_levels": [{"charges": "0/-1", "rests_on": "a hydrogen-like model with r²SCAN's band mass", "above_valence_band_eV": 0.04, "below_conduction_band_eV": 1.63, "kind": "shallow acceptor"}], "formation_energy_with_fermi_level_at_valence_band_top_eV": {"0": 0.58, "-1": 0.63}, "formation_energy_with_fermi_level_in_mid_gap_eV": -0.21, "growth_for_these_energies": {"favours_the_defect": "most", "chemical_potentials_from_elements_at_0_K_eV": {"Be": -0.1, "Al": -0.94}, "in_equilibrium_with": ["solid Be₃As₂ from our own calculations", "solid BeAs₂ (structure by analogy)", "solid AlAs from the Materials Project"]}}, "bader_charges": {"method": "Bader's partition of r²SCAN's density in our DFT code, on VASP's structures and spins, in units of e. They are usually much smaller than formal charges.", "by_the_cell's_charge": {"−1": {"guest": 1.57, "atom_that_it_replaces": 2.1, "nearest_neighbours": [{"element": "As", "count": 4, "mean_charge": -1.0, "in_the_perfect_crystal": -1.1}]}}}, "second_code": {"method": "Our DFT code repeated the stable states in r²SCAN as single points on VASP's structures and spins, with its own PAW files and its own energies of the elements. It then searched each for a lower electronic state, with the spin free and the atoms held. The structures, the band edges, any change in a larger supercell and any hydrogen-like estimate are taken from the first calculation, so those aren't checked.", "formation_energy_from_the_elements_in_mid_gap": {"VASP_eV": 0.63, "dft_eV": 0.64, "difference_as_percent": 1.4}, "search_by_charge": {"−1": "It found no state more than 0.05 eV lower."}}}, "HSE06": {"method": {"name": "HSE06 supercell at one k-point, with the atoms relaxed from where r²SCAN left them after a search in PBEsol, and corrected for its size, with r²SCAN's changes of energy in a larger supercell of 96 atoms at four k-points", "program": "Our DFT code, after the semilocal runs in VASP 6.6.1, with our own scripts for the search, the relaxations and the size correction", "known_error": "As it's run here, 22 levels of single acceptors were 0.12 eV from measured ones on average, or 29% of their mean depth. It gave no value for 2 more, which may be the harder ones. The tests of the method as it's run here weren't blind: the calculation, and our rules for which values count, were refined after results on those cases had been seen, though nothing was fitted to them."}, "values": {"host_band_gap_eV": 1.67, "stable_charges": [0, -1], "transition_levels": [{"charges": "0/-1", "rests_on": "a hydrogen-like model with r²SCAN's band mass", "above_valence_band_eV": 0.04, "below_conduction_band_eV": 1.63, "kind": "shallow acceptor"}]}}, "DD-RSH-CAM": {"method": {"name": "DD-RSH-CAM supercell at one k-point, with the atoms relaxed from where r²SCAN left them after a search in PBEsol, and corrected for its size, with r²SCAN's changes of energy in a larger supercell of 96 atoms at four k-points", "program": "Our DFT code, after the semilocal runs in VASP 6.6.1, with our own scripts for the search, the relaxations and the size correction", "known_error": "As it's run here, 20 levels of single acceptors were 0.53 eV from measured ones on average, or 122% of their mean depth, and mostly too deep. We count that as a miss. It gave no value for 4 more, which may be the harder ones. The tests of the method as it's run here weren't blind: the calculation, and our rules for which values count, were refined after results on those cases had been seen, though nothing was fitted to them."}, "values": {"host_band_gap_eV": 1.89, "stable_charges": [0, -1], "transition_levels": [{"charges": "0/-1", "rests_on": "a hydrogen-like model with r²SCAN's band mass", "above_valence_band_eV": 0.04, "below_conduction_band_eV": 1.85, "kind": "shallow acceptor"}]}}}, "agreement": "The functionals r²SCAN, HSE06 and DD-RSH-CAM agree that this defect can turn negative (an acceptor level), and that it is stable at a charge of 0 and −1. A level counts here however deep it is, and needn't dope the crystal. The one level that can be compared is (0/−1): r²SCAN, HSE06 and DD-RSH-CAM make it shallow by the same hydrogen-like model, and differ by under 1% of the gap. These results aren't independent: the hybrids start from r²SCAN's structures and spins, or from each other's, and try no other charge, and r²SCAN takes HSE06's band edges.", "formation_energy_from_the_elements_in_mid_gap": {"about": "The guest comes from its element at 0 K, and any atom that it replaces returns to its own, so no compound limits their chemical potentials. The Fermi level is in the middle of HSE06's gap, and each method has its own lowest charge there. The elements have r²SCAN's structures and magnetic orders in each method, but for weak moments and moves worth under 0.05 eV, and any change that r²SCAN found in a larger supercell is added in each. Unless it's noted otherwise, the r²SCAN and rev-vdW-DF2 values are VASP's, shifted by our DFT code's difference from it on single points in r²SCAN. The HSE06 value comes from the same code and supercells as its levels, with no dispersion forces. The rev-vdW-DF2 value comes from single points in VASP on r²SCAN's structures and spins, at each charge within 0.5 eV of the lowest in r²SCAN. HSE06's and rev-vdW-DF2's formation energies haven't been checked against measurements.", "r²SCAN": {"program": "VASP, shifted towards our DFT code", "charge": -1, "energy_eV": 0.64}, "HSE06": {"program": "our DFT code", "charge": -1, "energy_eV": 0.66, "by_charge_with_fermi_level_at_valence_band_top_eV": {"−1": 1.49}}, "rev-vdW-DF2": {"program": "VASP, shifted towards our DFT code", "charge": -1, "energy_eV": 0.41}, "agreement": {"on_the_sign": "they agree", "spread_eV": 0.25, "spread_as_percent_of_the_mean_size": 44}}, "explaining_quantities": {"about": "These are for the first supercell, and the charges that came out stable, except those whose energy is only an estimate. Each functional relaxes from the last one's structure, and stops once it's predicted to gain under 8 meV more (16 in r²SCAN, after its first step), so distances may be a few hundredths of an Å off its own minimum, or still the last one's. One k-point can split bonds that should be equal, by as much as 6% for a soft centre in a narrow gap, and so a splitting of that size doesn't show a real distortion. A guest's move off its site may be false too. Orbitals are Kohn–Sham ones at the supercell's one k-point, which misses the band edges, and count from that functional's own valence-band top with no correction for the cell's charge, so they aren't transition levels. The nearest atoms needn't all be bonded.", "host_band_edges_on_r²SCAN's_structure_with_the_mean_potentials_aligned": {"r²SCAN": {"valence_band_top_eV": 0.0, "conduction_band_bottom_eV": 1.28}, "HSE06": {"valence_band_top_eV": -0.18, "conduction_band_bottom_eV": 1.49}}, "host_static_permittivity_in_r²SCAN_principal_values": [12.6, 12.6, 12.6], "r²SCAN": {"moments_and_shares": "within VASP's atomic spheres", "nearest_atoms_of_the_replaced_atom_Å": {"As": [2.45, 2.45, 2.45, 2.45]}, "by_charge": {"-1": {"no_atom_moved_in_this_functional": true, "nearest_atoms_Å": {"As": [2.27, 2.28, 2.28, 2.28]}, "guest_off_its_site_Å": 0.0, "largest_move_of_a_host_atom_Å": 0.18, "the_cell's_moment_μB": 0, "highest_filled_orbital": {"eV": -0.52, "percent_on_the_guest": 1}, "lowest_empty_orbital": {"eV": 1.99, "percent_on_the_guest": 1}}}}, "HSE06": {"moments_and_shares": "Hirshfeld's and Voronoi's, in our DFT code", "nearest_atoms_of_the_replaced_atom_Å": {"As": [2.45, 2.45, 2.45, 2.45]}, "by_charge": {"-1": {"no_atom_moved_in_this_functional": true, "nearest_atoms_Å": {"As": [2.27, 2.28, 2.28, 2.28]}, "guest_off_its_site_Å": 0.0, "largest_move_of_a_host_atom_Å": 0.18, "the_cell's_moment_μB": 0, "highest_filled_orbital": {"eV": -0.55, "percent_on_the_guest": 2}, "lowest_empty_orbital": {"eV": 2.33, "percent_on_the_guest": 1}}}}, "DD-RSH-CAM": {"moments_and_shares": "Hirshfeld's and Voronoi's, in our DFT code", "nearest_atoms_of_the_replaced_atom_Å": {"As": [2.45, 2.45, 2.45, 2.45]}, "by_charge": {"-1": {"no_atom_moved_in_this_functional": true, "nearest_atoms_Å": {"As": [2.27, 2.27, 2.27, 2.27]}, "guest_off_its_site_Å": 0.0, "largest_move_of_a_host_atom_Å": 0.18, "the_cell's_moment_μB": 0, "highest_filled_orbital": {"eV": -0.53, "percent_on_the_guest": 2}, "lowest_empty_orbital": {"eV": 2.37, "percent_on_the_guest": 1}}}}}, "structure": {"host": {"relaxed_in": "r²SCAN", "relaxed_by": "our DFT code", "cell": {"a": 5.671}, "sites": [["Ga", "3c", 0, 0.5, 0.5], ["Al", "1a", 0, 0, 0], ["As", "4e", 0.2498, 0.2498, 0.2498]], "starting_structure": "an ordered model of a disordered alloy, made by putting other elements into a structure from the Materials Project or the Crystallography Open Database and relaxing it with the learned potential PET-OMat"}, "defect_in_r²SCAN": {"supercell_vectors_Å": [[-5.671, -5.671, 5.671], [-5.671, 5.671, 5.671], [-5.671, 0.0, -11.342]], "the_16_nearest_atoms_from_the_guest_by_charge_Å": {"-1": [["As", -1.31, -1.32, 1.31], ["As", 1.31, 1.31, 1.32], ["As", -1.31, 1.31, -1.32], ["As", 1.31, -1.32, -1.32], ["Ga", 2.79, 2.79, 0.01], ["Ga", 0.01, 2.79, 2.79], ["Ga", -2.79, 2.79, -0.02], ["Ga", 2.79, 0.02, 2.79], ["Ga", -0.01, 2.79, -2.79], ["Ga", -2.79, 0.02, -2.8], ["Ga", -2.79, -0.04, 2.8], ["Ga", -0.03, -2.8, 2.79], ["Ga", 2.79, -2.8, -0.04], ["Ga", -2.79, -2.8, 0.03], ["Ga", 2.79, -0.04, -2.8], ["Ga", 0.03, -2.8, -2.8]]}}}, "notes": {"on all the methods": ["Charges from +1 to −1 were calculated, in a supercell of 48 atoms whose images lie 9.8 Å apart. There, at one mean-value k-point, away from Γ, VASP relaxed twelve defect structures with PBEsol, and then, with r²SCAN, the best at each charge that the defect held. A relaxation stops, often at its first step in the second functional, once it is predicted to gain under 4 meV more in the first or 8 meV in the second (16 after its first step), and that gain is counted. One that runs out of steps may have up to 50 meV left. The size correction (after Kumagai and Oba) uses a static permittivity of 12.6. Of the structures in PBEsol, 4 began from random distortions, at a charge of −1. Where PBEsol left other forms near the best there, the lowest few were relaxed in r²SCAN too. That stage found no clearly lower state that is counted.", "Only the nearest neighbours are listed, so longer bonds may be left out.", "Every value leaves out spin–orbit coupling, which in r²SCAN narrows the host's gap by 0.10 eV (8%).", "The host was relaxed with its symmetry kept. On a coarser k-mesh that both codes took, VASP's gap with the supercell's PAW files differs from our DFT code's in HSE06 by −0.017 eV (−1.0%), and in DD-RSH-CAM by −0.084 eV (−4.5%). The conduction-band bottom is set by our DFT code's gap, so depths below it from VASP's cells would change by as much against VASP's own.", "DD-RSH-CAM's share of exact exchange comes from the electronic permittivity in r²SCAN, and wasn't made self-consistent. Fitted to the screening in the random-phase approximation on r²SCAN's bands, its inverse range is 1.20 Å⁻¹.", "The search can still miss a lower structure. In 91 settled defects of a random sample, twelve further random starting structures at each charge that they held lowered the least energy at some Fermi level by over 0.1 eV in 11, in r²SCAN's first supercell. The median of those falls was 0.4 eV (17% of the gap), and the largest 1.9 eV. Counting unstable charges too, 27 of 424 states fell by over 0.1 eV. This record's values include no such further random structures.", "To scale any error here, 0.1 eV is 6% of this crystal's gap in HSE06. The tests and other runs of ours that the methods' notes cite mostly used earlier builds of the programs."], "on r²SCAN": ["Aligned by the mean electrostatic potential, HSE06's valence-band top lies 0.18 eV below r²SCAN's, and its conduction-band bottom 0.21 eV above r²SCAN's, whose gap is 1.28 eV with the supercell's settings. Unless it is said below, a deep level stays put while those edges move, so its depth changes by that edge's shift.", "With r²SCAN, VASP also relaxed the states that are stable or nearly so in a larger supercell, of 96 atoms whose images lie 13.9 Å apart, and corrected them likewise. That changed their energies by −0.01 eV at −1. In that cell they and the perfect crystal were last relaxed with four k-points in place of one, which by itself changed their energies by up to 0.01 eV. The results include those changes, while the structures are the first cell's. Any other charge takes the change of the nearest one that was repeated. Counting from the valence-band top, the first cell alone gave (0/−1) shallow, about 0.043 eV from the valence-band top by a hydrogen-like model.", "The level (0/−1) is shallow: no deeper state of its hole was found by a search that began in PBEsol, and a hydrogen-like model with a calculated band mass of 0.5 free-electron masses binds it by roughly 0.043 eV.", "At a charge of −1, it has 4 As at 2.28 Å, where Al had 4 As at 2.45 Å.", "These energies put the crystal 3 meV per atom above its competing phases of other formulas, which is within the functional's error, so it is taken as level with them, which narrows the chemical potentials' range or fixes them.", "With the Fermi level less than 1.04 eV below the conduction-band bottom its energy is below zero, so it would form until it had pushed the Fermi level back.", "The chemical potentials rest on energies at 0 K in r²SCAN, by our DFT code, of the elements, the host and any competing phases, each relaxed within its symmetry and searched for lower magnetic states in small cells. Those phases were picked from lists of known and predicted crystals by earlier calculations and learned potentials' estimates, so one may have been missed. Unmeasured cells that seem to be only the host with a little of the guest weren't counted.", "The potentials depend on a compound of which our lists have no measured structure. If it isn't really so stable, the defect would usually cost less."], "on HSE06": ["Our DFT code then relaxed the perfect cell and two of the defect's structures in HSE06, on the same lattice. The perfect cell's atoms hardly moved. The valence-band top and the gap of 1.67 eV are HSE06's by our DFT code for the crystal's own cell, whose atoms were relaxed likewise, but on a k-mesh and with its symmetry kept. That hardly changed the gap.", "At each structure's end our DFT code searched for a lower electronic state, with the net spin free. The atoms were held in that search, so it can miss a state that is lower only once they have moved. For the states that count it found none more than 0.03 eV lower.", "With r²SCAN, VASP also relaxed the states that are stable or nearly so in a larger supercell, of 96 atoms whose images lie 13.9 Å apart, and corrected them likewise. That changed their energies by −0.01 eV at −1. In that cell they and the perfect crystal were last relaxed with four k-points in place of one, which by itself changed their energies by up to 0.01 eV. HSE06 wasn't run in that cell, and its energies at those charges are given the same changes. Any other charge takes the change of the nearest one that was repeated.", "As the Fermi level rises through the gap, the defect's charge goes from 0 to −1. (0/−1) is shallow: no deeper state of its hole was found, and a hydrogen-like model with a calculated band mass of 0.5 free-electron masses binds it by roughly 0.043 eV. No positive state was found to be stable in the gap.", "Counting from the valence-band top, the study from r²SCAN's energies, in the same gap, has (0/−1) shallow, about 0.043 eV from the valence-band top by a hydrogen-like model.", "At a charge of −1, it has 4 As at 2.28 Å, where Al had 4 As at 2.45 Å.", "In HSE06 some of the charge is in a band at a charge of 0, so that state is left out.", "The defect's own relaxation in HSE06 gained 0.00 eV at −1.", "These further numbers aren't settled. A state at a charge of 0 isn't counted, since some of the charge is in a band. If it is counted, then by HSE06's own states, at 0 and −1, (0/−1) lies 0.33 eV inside the valence band. The energy of so spread a hole depends on the cell. At its one k-point, the perfect crystal's highest filled level lies 0.67 eV below the valence-band top, and the hole gains up to 0.12 eV by exchange with itself.", "A shallow level's depth isn't the hybrid's own, since the model takes the mass and permittivity that the study in r²SCAN used."], "on DD-RSH-CAM": ["Our DFT code then relaxed the perfect cell and two of the defect's structures in DD-RSH-CAM, on the same lattice. The perfect cell's atoms moved by up to 0.01 Å, which gained 0.01 eV, and the defect's structures were given the same moves beforehand. The valence-band top and the gap of 1.89 eV are DD-RSH-CAM's by our DFT code for the crystal's own cell, whose atoms were relaxed likewise, but on a k-mesh and with its symmetry kept. That widened the gap by 0.01 eV. DD-RSH-CAM's share of exact exchange falls from 100% at short range to 9% at long range, which is the inverse of the crystal's electronic permittivity, and is half way between at 0.4 Å.", "At each structure's end our DFT code searched for a lower electronic state, with the net spin free. The atoms were held in that search, so it can miss a state that is lower only once they have moved. For the states that count it found none more than 0.03 eV lower.", "With r²SCAN, VASP also relaxed the states that are stable or nearly so in a larger supercell, of 96 atoms whose images lie 13.9 Å apart, and corrected them likewise. That changed their energies by −0.01 eV at −1. In that cell they and the perfect crystal were last relaxed with four k-points in place of one, which by itself changed their energies by up to 0.01 eV. DD-RSH-CAM wasn't run in that cell, and its energies at those charges are given the same changes. Any other charge takes the change of the nearest one that was repeated.", "As the Fermi level rises through the gap, the defect's charge goes from 0 to −1. (0/−1) is shallow: no deeper state of its hole was found, and a hydrogen-like model with a calculated band mass of 0.5 free-electron masses binds it by roughly 0.043 eV. No positive state was found to be stable in the gap.", "Counting from the valence-band top, the study from r²SCAN's energies, in HSE06's gap of 1.7 eV, has (0/−1) shallow, about 0.043 eV from the valence-band top by a hydrogen-like model.", "At a charge of −1, it has 4 As at 2.27 Å, where Al had 4 As at 2.45 Å.", "In DD-RSH-CAM some of the charge is in a band at a charge of 0, so that state is left out.", "The defect's own relaxation in DD-RSH-CAM gained 0.00 eV at −1.", "These further numbers aren't settled. A state at a charge of 0 isn't counted, since some of the charge is in a band. If it is counted, then by DD-RSH-CAM's own states, at 0 and −1, (0/−1) lies 0.25 eV inside the valence band. The energy of so spread a hole depends on the cell. At its one k-point, the perfect crystal's highest filled level lies 0.65 eV below the valence-band top, and the hole gains up to 0.17 eV by exchange with itself.", "A shallow level's depth isn't the hybrid's own, since the model takes the mass and permittivity that the study in r²SCAN used."]}, "run_times": ["HSE06 single point, with a search for lower states, in our DFT code (48 atoms): 113 s on 8 vCPUs (AMD EPYC).", "HSE06 relaxation, with a search for lower states, in our DFT code, 3 runs (48 atoms): 70 to 189 s each on 8 vCPUs (AMD EPYC, Intel Xeon).", "HSE06 band edges of the host in our DFT code (8 atoms): 5 s on 16 vCPUs (AMD EPYC).", "HSE06 relaxation of the host's own cell in our DFT code (8 atoms): 14 s on 8 vCPUs (AMD EPYC).", "HSE06 band edges of the host in our DFT code (8 atoms): 12 s on 8 vCPUs (AMD EPYC).", "DD-RSH-CAM single point, with a search for lower states, in our DFT code (48 atoms): 141 s on 8 vCPUs (AMD EPYC).", "DD-RSH-CAM relaxation, with a search for lower states, in our DFT code, 3 runs (48 atoms): 105 to 361 s each on 8 vCPUs (AMD EPYC).", "DD-RSH-CAM band edges of the host in our DFT code (8 atoms): 8 s on 16 vCPUs (AMD EPYC).", "DD-RSH-CAM relaxation of the host's own cell in our DFT code (8 atoms): 29 s on 8 vCPUs (Intel Xeon).", "DD-RSH-CAM band edges of the host in our DFT code (8 atoms): 76 s on 8 vCPUs (Intel Xeon).", "HSE06 single point of a reference in our DFT code, 2 runs (1 to 2 atoms): 11 to 12 s each on 8 vCPUs (AMD EPYC).", "r²SCAN single point, with a search for lower states, in our DFT code, 2 runs (48 atoms): 27 to 56 s each on 8 vCPUs (AMD EPYC).", "r²SCAN single point of a reference in our DFT code, 2 runs (1 to 2 atoms): 2 to 4 s each on 8 vCPUs (AMD EPYC)."]}